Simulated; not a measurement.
{"material": "amorphous SiO₂/largely crystalline HfO₂ with an oxide layer of 75% Ce and 25% Nb", "family": "dipole layers between amorphous silica and largely crystalline hafnia", "design": {"dopant": "Nb", "codopant": "Ce", "share": 75}, "added_cations_1e14_per_cm2": {"Ce": 5.44, "Nb": 1.81}, "method": "Learned potentials made this structure. NEP89 quenched the two films, and PET-MAD relaxed them, and then, with every mass set to 25 u, melted the middle of the stack at 5000 K, held it at 3200 K for 4.5 ps, cooled it to 1400 K in 9 ps and then to 100 K, and relaxed it. r²SCAN at 500 eV (PAW, Γ point, dipole correction) then relaxed it for up to 12 steps, towards 0.12 eV/Å. Atoms tagged 0 stayed where the potentials put them, and those tagged 2 moved as one body. The undoped stacks' and crystalline oxides' values were calculated beforehand in the DFT code, with the same PAW files. A threshold shift is the vacuum step of a blank, which is the same stack with a layer of HfO₂, less this stack's.", "check_against_measurements": "This method missed its check: for six elements, differences between mean shifts were 0.32 V off, where 0.25 was allowed and predicting no change gives 0.44. That supports a large change's direction, and not its size. The other quantities are unchecked. No measured shift was compared for Ce. No measured shift was compared for Nb.", "limits": "There is no silicon channel, gate metal or fixed charge, and the layer was put at the interface by hand. The potentials have no explicit long-range electrostatics. PET-MAD's energies favour large dipoles more than r²SCAN's do, so it probably exaggerates differences between layers. The slab's free faces can set its gap. The melt's height is fixed by an assumed volume for each oxide, which the added thickness mostly repeats.", "note": "This is one small glass. Its step scatters from glass to glass by 0.6 to 1.2 V, depending on the layer, so only the mean of many is a prediction. A state's shares are as the DFT code divides it among the atoms, and another division would give other shares.", "zero_of_the_shifts": "The blank only adds HfO₂ to HfO₂, which should shift nothing, yet its vacuum step lies 0.26 ± 0.05 V from that of the stack with no layer, for an unknown cause. So the zero of these shifts is unsure by about that much, and those from the blank were mostly more negative than the measured ones.", "threshold_shift_of_all_cells_V": {"mean": -0.548, "standard_error": 0.058, "cells": 121, "mean_from_the_stack_with_no_layer": -0.285}, "r2SCAN": {"vacuum_step_hafnia_less_silica_eV": -1.859, "slab_gap_eV": 1.621, "highest_filled_state_shares": {"O": 0.96, "Si": 0.0, "Hf": 0.04, "Ce": 0.01, "Nb": 0.0}, "lowest_empty_state_shares": {"O": 0.04, "Si": 0.0, "Hf": 0.0, "Ce": 0.95, "Nb": 0.0}, "threshold_shift_V": 0.768, "largest_force_left_eV_per_angstrom": 0.108, "dopants": {"Ce": {"effective_coordination_number": 5.14, "oxygen_bond_angstrom": 2.243, "share_of_its_oxygens_on_Si": 0.2, "share_of_its_oxygens_on_Hf": 0.7}, "Nb": {"effective_coordination_number": 5.03, "oxygen_bond_angstrom": 1.937, "share_of_its_oxygens_on_Si": 0.18, "share_of_its_oxygens_on_Hf": 0.64}}, "Si_O_Si_bridges": 44, "oxygens_on_one_Si": 8, "O_O_bonds": 0}, "structure_from_the_learned_potentials": {"cell_angstrom": [10.5, 10.5, 30.0], "elements": "O O O Si O O Si Si O O O O O O Si O O Si Si O O O Si O O Si Si Si Si O O O Si Si O O O O O O O O O Si O Si O O O O O O Si Si Si O Si O Si O Si O O Si O Si Si O O O O O O O Hf Hf O O O Hf O O O Hf O Hf Hf O O O O Hf O Hf O O Hf O Hf O Hf O O Hf O Hf O O O O O O Hf O O O O Hf Hf Hf O O O O O Hf O Hf O O O Hf Hf Hf O O Hf O Hf O O O O O O Ce O O O Ce O Ce O O O O Nb Nb O Ce Ce O O O O O O Ce O", "tags": "0101010001001100011110011111000000101000011100110011001110000000111100112121111221111222211111112111122221221222211122112221111212112112212211211111111111111111111111111", "positions_angstrom": [[1.491, 1.993, 8.962], [2.281, 4.124, 10.364], [9.067, 2.102, 5.457], [3.021, 7.133, 12.147], [9.126, 8.83, 7.614], [1.41, 6.883, 16.604], [10.117, 4.784, 8.338], [3.852, 3.66, 6.626], [1.049, 8.034, 7.681], [5.245, 8.644, 10.174], [8.272, 7.332, 5.614], [5.706, 0.946, 8.184], [7.33, 2.123, 9.92], [0.4, 10.118, 9.17], [5.2, 6.271, 7.24], [8.322, 10.027, 5.419], [3.523, 3.583, 8.186], [0.688, 0.979, 9.979], [2.063, 4.174, 11.96], [6.486, 7.076, 14.548], [7.63, 7.813, 11.044], [2.605, 4.09, 5.713], [10.39, 8.672, 8.617], [2.897, 2.9, 12.591], [9.371, 6.118, 11.888], [8.401, 2.129, 11.142], [6.61, 9.05, 10.92], [9.736, 4.634, 11.469], [1.323, 4.971, 6.088], [8.034, 4.657, 5.81], [4.728, 7.453, 6.234], [4.507, 6.543, 8.688], [7.152, 0.854, 8.935], [3.943, 8.838, 6.53], [2.982, 7.559, 10.567], [4.949, 4.838, 6.536], [10.118, 4.692, 9.902], [9.481, 3.463, 7.634], [6.614, 1.457, 5.738], [8.233, 0.871, 7.716], [0.058, 4.29, 5.348], [7.337, 10.079, 9.888], [4.047, 0.461, 12.446], [4.042, 7.937, 9.382], [1.112, 4.947, 7.716], [1.286, 8.006, 6.068], [9.808, 1.618, 10.515], [3.754, 1.993, 10.29], [4.82, 10.1, 6.103], [6.773, 6.34, 7.501], [8.491, 3.651, 11.672], [10.031, 7.826, 9.952], [9.26, 3.594, 6.017], [5.319, 1.043, 6.593], [2.76, 2.922, 9.397], [4.545, 7.133, 12.781], [3.106, 1.478, 11.696], [9.29, 6.03, 7.699], [9.034, 8.709, 5.99], [0.013, 8.662, 5.34], [8.076, 6.075, 6.617], [2.578, 8.879, 5.68], [1.52, 6.485, 5.591], [8.101, 0.973, 6.093], [6.36, 9.638, 12.412], [4.996, 6.467, 14.25], [9.209, 7.637, 11.361], [9.72, 8.539, 12.598], [3.565, 8.89, 8.109], [4.25, 2.17, 6.197], [2.171, 8.198, 13.041], [7.96, 1.261, 12.415], [6.834, 5.383, 23.953], [2.104, 3.918, 20.632], [4.122, 5.62, 24.053], [2.718, 9.696, 19.783], [2.752, 1.06, 14.692], [5.436, 10.389, 14.916], [3.573, 1.778, 17.086], [4.239, 1.718, 24.093], [8.146, 0.269, 24.095], [4.955, 4.863, 14.429], [7.378, 9.466, 20.048], [9.396, 9.364, 20.344], [9.398, 0.782, 19.335], [6.904, 7.311, 23.267], [1.34, 3.576, 22.484], [5.2, 7.333, 24.486], [10.42, 3.5, 24.072], [3.193, 1.227, 19.952], [9.568, 3.513, 19.733], [5.739, 5.3, 18.333], [5.198, 6.656, 19.964], [7.424, 3.311, 16.136], [8.166, 1.344, 21.698], [3.943, 7.245, 15.241], [9.496, 9.091, 23.888], [2.314, 6.857, 21.095], [3.488, 5.515, 20.31], [10.223, 5.592, 18.334], [7.988, 2.171, 19.767], [7.962, 8.069, 24.66], [8.249, 6.193, 22.122], [9.112, 5.12, 23.647], [5.629, 1.967, 22.66], [1.827, 0.736, 16.467], [2.653, 2.127, 23.011], [4.832, 5.407, 22.238], [6.156, 1.412, 19.516], [2.268, 5.033, 23.49], [2.917, 0.009, 24.252], [8.421, 9.024, 22.178], [6.324, 3.889, 22.505], [6.58, 2.196, 14.686], [3.238, 9.618, 21.838], [8.142, 10.027, 14.802], [10.195, 6.78, 24.133], [4.112, 8.947, 23.722], [6.176, 8.249, 19.104], [4.553, 2.214, 18.814], [4.569, 3.668, 24.567], [5.43, 0.028, 24.213], [7.957, 3.307, 23.551], [7.29, 5.248, 16.781], [9.975, 7.374, 20.176], [8.989, 5.5, 20.211], [0.186, 6.117, 14.39], [9.323, 1.812, 23.43], [9.73, 9.013, 18.363], [0.144, 0.363, 24.04], [3.528, 5.747, 18.264], [7.364, 7.197, 16.285], [6.766, 0.127, 22.587], [3.36, 7.587, 17.193], [9.255, 3.675, 15.474], [2.815, 7.361, 23.948], [1.626, 0.231, 22.519], [0.84, 10.152, 20.708], [1.232, 6.838, 22.741], [5.737, 8.782, 22.32], [0.298, 1.882, 21.922], [10.442, 5.128, 22.011], [0.774, 8.807, 22.856], [7.502, 6.379, 19.083], [1.654, 0.826, 11.295], [0.467, 4.627, 16.055], [0.086, 10.291, 15.866], [2.748, 9.352, 16.19], [7.971, 2.075, 17.564], [0.864, 2.061, 19.398], [5.5, 7.07, 17.326], [8.796, 10.443, 16.984], [9.362, 7.545, 16.361], [2.518, 5.63, 12.438], [4.814, 3.968, 19.73], [5.53, 3.494, 17.246], [0.191, 7.374, 18.059], [6.93, 0.395, 13.797], [1.87, 8.06, 18.729], [4.081, 2.915, 15.124], [3.718, 9.592, 14.142], [7.334, 3.982, 20.785], [0.81, 2.45, 17.333], [4.312, 9.004, 18.706], [7.154, 8.941, 17.35], [1.608, 0.176, 18.369], [2.349, 3.946, 15.395], [0.221, 8.064, 14.461], [0.49, 4.017, 12.293]]}, "structure_after_r2SCAN": {"cell_angstrom": [10.5, 10.5, 30.0], "elements": "O O O Si O O Si Si O O O O O O Si O O Si Si O O O Si O O Si Si Si Si O O O Si Si O O O O O O O O O Si O Si O O O O O O Si Si Si O Si O Si O Si O O Si O Si Si O O O O O O O Hf Hf O O O Hf O O O Hf O Hf Hf O O O O Hf O Hf O O Hf O Hf O Hf O O Hf O Hf O O O O O O Hf O O O O Hf Hf Hf O O O O O Hf O Hf O O O Hf Hf Hf O O Hf O Hf O O O O O O Ce O O O Ce O Ce O O O O Nb Nb O Ce Ce O O O O O O Ce O", "tags": "0101010001001100011110011111000000101000011100110011001110000000111100112121111221111222211111112111122221221222211122112221111212112112212211211111111111111111111111111", "positions_angstrom": [[1.491, 1.993, 8.962], [2.219, 4.154, 10.322], [9.067, 2.102, 5.457], [2.935, 7.165, 12.048], [9.126, 8.83, 7.614], [1.23, 6.894, 16.418], [10.117, 4.784, 8.338], [3.852, 3.66, 6.626], [1.049, 8.034, 7.681], [5.19, 8.654, 10.16], [8.272, 7.332, 5.614], [5.706, 0.946, 8.184], [7.412, 2.153, 9.849], [0.423, 10.102, 9.222], [5.2, 6.271, 7.24], [8.322, 10.027, 5.419], [3.523, 3.583, 8.186], [0.748, 0.962, 10.024], [1.978, 4.234, 11.905], [6.382, 7.05, 14.445], [7.578, 7.796, 10.987], [2.605, 4.09, 5.713], [10.39, 8.672, 8.617], [2.856, 3.009, 12.555], [9.299, 6.127, 11.854], [8.417, 2.13, 11.116], [6.561, 9.031, 10.893], [9.678, 4.648, 11.454], [1.323, 4.971, 6.088], [8.034, 4.657, 5.81], [4.728, 7.453, 6.234], [4.507, 6.543, 8.688], [7.152, 0.854, 8.935], [3.943, 8.838, 6.53], [2.894, 7.57, 10.476], [4.949, 4.838, 6.536], [10.093, 4.68, 9.9], [9.481, 3.463, 7.634], [6.614, 1.457, 5.738], [8.233, 0.871, 7.716], [0.058, 4.29, 5.348], [7.303, 10.094, 9.91], [4.308, 0.831, 12.566], [4.013, 7.93, 9.352], [1.112, 4.947, 7.716], [1.286, 8.006, 6.068], [9.878, 1.583, 10.641], [3.796, 2.092, 10.283], [4.82, 10.1, 6.103], [6.773, 6.34, 7.501], [8.456, 3.648, 11.663], [10.011, 7.81, 9.935], [9.26, 3.594, 6.017], [5.319, 1.043, 6.593], [2.744, 2.947, 9.385], [4.461, 7.143, 12.655], [3.212, 1.594, 11.709], [9.29, 6.03, 7.699], [9.034, 8.709, 5.99], [0.013, 8.662, 5.34], [8.076, 6.075, 6.617], [2.578, 8.879, 5.68], [1.52, 6.485, 5.591], [8.101, 0.973, 6.093], [6.244, 9.576, 12.385], [4.88, 6.485, 14.133], [9.156, 7.641, 11.319], [9.65, 8.565, 12.547], [3.565, 8.89, 8.109], [4.25, 2.17, 6.197], [2.089, 8.258, 12.907], [7.782, 1.289, 12.325], [6.567, 5.47, 23.691], [1.812, 3.993, 20.365], [3.855, 5.708, 23.791], [2.487, 9.748, 19.546], [2.495, 1.042, 14.456], [5.268, 10.304, 14.901], [3.264, 1.828, 16.875], [3.972, 1.805, 23.831], [7.879, 0.356, 23.833], [4.814, 4.89, 14.333], [7.175, 9.558, 19.763], [9.17, 9.42, 20.114], [9.152, 0.85, 19.101], [6.636, 7.398, 23.005], [1.073, 3.664, 22.222], [4.933, 7.42, 24.224], [10.153, 3.588, 23.81], [2.912, 1.299, 19.722], [9.321, 3.557, 19.487], [5.556, 5.326, 18.238], [5.002, 6.693, 19.768], [7.126, 3.373, 15.928], [7.9, 1.443, 21.442], [3.8, 7.284, 15.078], [9.229, 9.178, 23.626], [2.08, 6.942, 20.857], [3.232, 5.563, 20.109], [10.037, 5.625, 18.171], [7.727, 2.242, 19.52], [7.696, 8.156, 24.398], [7.982, 6.28, 21.86], [8.845, 5.207, 23.385], [5.362, 2.054, 22.398], [1.563, 0.728, 16.211], [2.386, 2.214, 22.749], [4.565, 5.495, 21.976], [5.894, 1.467, 19.29], [2.001, 5.12, 23.228], [2.65, 0.097, 23.99], [8.154, 9.111, 21.916], [6.057, 3.976, 22.243], [6.17, 2.299, 14.497], [2.98, 9.696, 21.583], [7.9, 10.402, 14.719], [9.928, 6.867, 23.871], [3.844, 9.034, 23.46], [5.955, 8.313, 18.884], [4.295, 2.274, 18.595], [4.302, 3.755, 24.306], [5.163, 0.115, 23.951], [7.69, 3.395, 23.289], [7.119, 5.222, 16.723], [9.784, 7.439, 19.978], [8.777, 5.565, 19.986], [0.054, 6.09, 14.235], [9.056, 1.899, 23.168], [9.522, 9.046, 18.142], [-0.123, 0.45, 23.778], [3.302, 5.788, 18.086], [7.215, 7.163, 16.197], [6.499, 0.215, 22.325], [3.178, 7.595, 17.015], [8.917, 3.731, 15.188], [2.548, 7.448, 23.686], [1.358, 0.318, 22.257], [0.599, 10.23, 20.444], [0.965, 6.925, 22.479], [5.47, 8.869, 22.058], [0.035, 1.966, 21.65], [10.169, 5.202, 21.741], [0.507, 8.894, 22.594], [7.331, 6.541, 18.851], [1.813, 0.811, 11.297], [0.186, 4.628, 15.815], [-0.125, 10.183, 15.637], [2.488, 9.333, 15.947], [7.716, 2.119, 17.323], [0.611, 2.097, 19.129], [5.317, 7.07, 17.168], [8.576, 10.524, 16.812], [9.215, 7.476, 16.18], [2.389, 5.696, 12.38], [4.533, 3.989, 19.578], [5.263, 3.537, 17.081], [-0.009, 7.406, 17.874], [6.608, 0.534, 13.629], [1.668, 8.115, 18.51], [3.833, 2.934, 14.934], [3.605, 9.614, 14.016], [7.046, 4.096, 20.466], [0.43, 2.371, 16.998], [4.086, 9.049, 18.47], [6.986, 8.96, 17.133], [1.362, 0.212, 18.126], [2.095, 3.99, 15.226], [0.185, 8.077, 14.385], [0.429, 4.022, 12.281]]}, "run_times": ["melt and quench of 2 cells with the learned potential PET-MAD, 64 runs (169 atoms): 2,095 to 5,695 s each on 4 vCPUs (AMD EPYC, Intel Xeon).", "r²SCAN relaxation, 127 runs (169 atoms): 546 to 6,864 s each on 16 vCPUs (AMD EPYC, Intel Xeon).", "HSE06 single point, 4 runs (169 atoms): 672 to 1,962 s each on 16 vCPUs (AMD EPYC, Intel Xeon).", "r²SCAN relaxation, with no result as it passed its time limit: 21,604 s on 16 vCPUs (Intel Xeon)."]}